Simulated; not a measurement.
{"formula": "Rb2Ag2SrI6", "space_group": "C2/m", "property": "Bader charges", "method": {"name": "r²SCAN+rVV10, with Bader's analysis of the density", "program": "our DFT code", "known_error": "In our tests on over 100 crystals, our DFT code's and VASP's mean charges of an element differed by 0.01 e in the median, and by about 0.3 e at most, in perchlorates, where our DFT code's match a calculation with all the electrons."}, "notes": ["A Bader charge is not an oxidation state: in a salt it's usually smaller, and in an alloy it also counts how the atoms share the space.", "Our own script averages the atoms' charges, and gives any maximum of the density on a bond between two like atoms of a non-metal or metalloid to those atoms.", "The values leave out spin–orbit coupling.", "The remaining notes are on the crystal's structure and ground state.", "r²SCAN+rVV10 puts Cu's and Ag's filled d levels too high, so such a compound's gap is typically 1 to 2 eV too narrow, and can close."], "values": {"mean_charges_e": {"Rb": 0.85, "Ag": 0.33, "Sr": 1.54, "I": -0.65}, "mean_basin_volumes_Å3": {"Rb": 32.1, "Ag": 24.9, "Sr": 20.4, "I": 55.4}}, "structure": {"cell": {"a": 15.396, "b": 8.576, "c": 8.426, "beta": 120.55}, "sites": [["Rb", "4i", 0.2461, 0, 0.7037], ["Ag", "4i", 0.4417, 0, 0.3029], ["Sr", "2a", 0, 0, 0], ["I", "4i", 0.2365, 0, 0.122], ["I", "8j", 0.0658, 0.2526, 0.3286]], "relaxed_in": "r²SCAN+rVV10", "starting_structure": "a calculated one from the Alexandria database"}, "ground_state": {"method": "r²SCAN+rVV10", "program": "our DFT code", "energy_above_hull_meV_per_atom": 77, "magnetic_order": "none"}, "notes_on_the_results": {"notes": ["The basins leave out 3% of the cell, where the density is under 0.001 electrons per bohr³."]}, "run_times": {"this_property": ["Our DFT code, r²SCAN+rVV10 single point with Bader charges (11 atoms, 96 k-points): 31 s on 16 vCPUs (Intel Xeon)."]}}